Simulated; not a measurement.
{"property": "adsorption energy", "adsorbate": "HfCl4", "adsorbate_name": "hafnium tetrachloride", "adsorbate_formula": "Cl4Hf", "surface": "bare tetragonal SrTiO₃(001), SrO-ended", "series": ["Adsorption of the compounds MCl4 on bare tetragonal SrTiO₃(001), SrO-ended, changing the central atom M", "Adsorption of HfCl4 on bare TiO₂ and SrTiO₃, changing the form and face"], "definition": "The energy of the slab with one adsorbate, less those of the relaxed clean slab and the free adsorbate, so that a negative one means binding. It has no zero-point, thermal or spin–orbit term.", "method": "Plane-wave PAW DFT, with a dipole correction and Gaussian smearing of 0.01 eV, extrapolated to none. r²SCAN+rVV10 relaxed the slabs at a cutoff of 570 eV with a shifted 2×2 mesh. rev-vdW-DF2, RPBE-D3, HSE06-D3 and ωB97M-V are self-consistent single points on those structures, at 510 eV (570 for ωB97M-V). D3 is the dftd3 library's, with zero damping for RPBE and Becke–Johnson damping for HSE06. The free adsorbate is in a box, at Γ. The DFT code's cutoffs are the middle of a smooth edge, and its single points have its search for lower electronic states. The slab's runs have no spin, and that with the adsorbate was tested for a magnetic state.", "slab": "The slab was cut from the bulk crystal, with 5 planes, of which the lowest 2 are held. Its back is bare and relaxed. Its cell has 24 Sr, 56 O and 16 Ti, and one adsorbate on one side, which is 0.83 per nm².", "search": "The learned potential PET-MAD with D3 and another learned potential proposed poses from 208 starts and 48 further moves. DFT took a few steps in 4 trials, and went on to relax 1. The search was for the whole molecule, and didn't look for its reactions, whose products may lie much lower. Starts were put in contact, so a barrier may lie between the gas and a structure here.", "known_errors": "Against 25 measured energies of small molecules on bare MgO, TiO₂ and ZnO, r²SCAN+rVV10 passed our check. It missed them by 0.12 eV on average (20% of their mean), always binding too strongly, and changes between like cases by 0.08 eV (23%). The other methods' errors in the energies were 9% in rev-vdW-DF2, 17% in RPBE-D3, 24% in HSE06-D3 and 19% in ωB97M-V. None of those adsorbates had Cl or Hf, so this case counts as unchecked. In 76 adsorptions of molecules on silicon and, less often, its oxide and nitride, mostly weak ones, the mean differences from our values corrected to CCSD(T) were 8% (0.05 eV) for r²SCAN+rVV10, 10% for rev-vdW-DF2, 12% for ωB97M-V, 15% for RPBE-D3 and 17% for HSE06-D3. In 70 random cases, two searches that were at least as thorough as this one differed by over 0.05 eV in five (by up to 1.2 eV, or about 50%), and in a sixth only one of them found a minimum with the molecule whole. So a lower structure is missed in a few per cent or more. In 25 cases, 1.3 to 2 times the area moved the energy by 0.02 eV on average (1%), and 0.19 at most. In 27 cases on nine crystalline faces, a slab half as thick again moved it by 0.01 eV on average (1%) and 0.08 at most, but on rutile TiO₂(110) the thickness moved it by up to 0.3 eV (12%).", "notes": ["This slab is the plain cut of the crystal's low-temperature form, and leaves out any reconstruction of the real face."], "adsorption_energy_eV": {"r²SCAN+rVV10": -4.56, "rev-vdW-DF2": -4.15, "RPBE-D3": -4.2, "HSE06-D3": -5.0, "ωB97M-V": -4.73}, "agreement": "The 5 functionals agree on the sign. They span 0.85 eV, or 19% of r²SCAN+rVV10's value.", "in_r²SCAN+rVV10": {"geometry": {"about": "A bond here is a distance within 0.4 Å of the sum of two covalent radii, or 0.3 Å with H.", "binding": "Its Hf is bonded to 1 O of the surface; 4 of its Cl are each bonded to 1 Sr of the surface. Within the slab 1 Ti–O bond opened.", "bonds_to_the_surface": {"adsorbate Hf (which had bonds to 4 Cl) to surface O (which had bonds to 4 Sr and 1 Ti)": {"ang": [1.85], "bond_index_ICOBI": [1.49]}, "adsorbate Cl (which had bonds to 1 Hf) to surface Sr (which had bonds to 8 O)": {"ang": [2.98, 2.98, 2.99, 2.99], "bond_index_ICOBI": [0.11, 0.11, 0.11, 0.11]}}, "height_of_its_lowest_Hf_over_the_outermost_O_and_Sr_ang": 2.45, "its_most_changed_bonds_free_and_adsorbed_ang": {"Hf–Cl": [[2.3, 2.453], [2.3, 2.453], [2.3, 2.453], [2.3, 2.453]]}, "largest_move_in_the_slab_but_for_H_ang": {"O": 0.56}, "shortest_distance_to_its_periodic_images_ang": 6.18}, "parts_of_the_energy_eV": {"straining_the_slab": 1.52, "straining_the_adsorbate": 2.73, "between_its_periodic_images_without_the_slab": 0.01, "joining_the_two_in_those_shapes": -8.82}, "rVV10's_term_within_the_whole_eV": -0.42, "bader_charges_e": {"net_on_the_adsorbate's_atoms": -0.43, "at_its_closest_bonds_before_and_after": {"adsorbate Hf (which had bonds to 4 Cl)": [2.39, 2.44], "surface O (which had bonds to 4 Sr and 1 Ti)": [-1.39, -1.29], "adsorbate Cl (which had bonds to 1 Hf)": [-0.6, -0.72], "surface Sr (which had bonds to 8 O)": [1.61, 1.62]}}, "dipole_of_the_free_adsorbate_debye": 0.01, "shift_of_the_vacuum_level_on_adsorption_eV": 1.89, "vibrations": {"about": "Harmonic and unscaled. The slab is fixed but for atoms bonded to the adsorbate (unless 6.5 or more times as heavy as their partner), so some modes are partly the slab's. The zero-point change is with all of it fixed. The adsorbed list has only modes with over 12% of their kinetic energy on the adsorbate, so it may lack the Hf–O stretching against the surface, in which mostly the slab's lighter atom moves. Modes against the surface are rough, and those under 100 cm⁻¹ aren't listed.", "free_per_cm": [398, 396, 396, 383, 103, 103, 103, 103, 103], "adsorbed_per_cm": [315, 299, 299, 269, 269, 268, 196, 171, 171, 163, 161, 155, 142, 120, 120, 113, 113, 105], "change_of_zero_point_energy_on_adsorption_eV": 0.03}, "structure": {"about": "In Å, from the slab's nearest atom, with z along the outward normal.", "cell_ang": [[11.005, 0.0, 0.0], [0.0, 11.005, 0.0], [0.0, 0.0, 29.0]], "adsorbate": ["Hf 0.00 0.00 1.85", "Cl -2.42 -0.03 2.29", "Cl 0.02 -2.41 2.29", "Cl -0.03 2.41 2.29", "Cl 2.41 0.02 2.29"], "nearest_atoms_of_the_slab": ["O 0.00 0.00 0.00", "Sr 0.00 2.85 -0.66", "Sr -2.86 -0.01 -0.66", "Sr 2.85 0.00 -0.66", "Sr 0.00 -2.86 -0.66", "O 2.82 -2.83 -0.58", "O -2.84 -2.83 -0.58", "O 2.82 2.82 -0.58", "O -2.83 2.83 -0.58", "O 0.00 5.50 -0.58", "Ti -0.01 0.00 -2.62"]}}, "orbital_levels_from_the_vacuum_eV": {"about": "A thin slab's edges differ from a thick crystal's, and may be those of either face. An empty level within 1.2 eV of the vacuum is left out.", "r²SCAN+rVV10": {"clean_slab_over_the_whole_zone": {"highest_filled": -4.12, "lowest_empty": -1.72}, "free_adsorbate": {"highest_filled": -8.66, "lowest_empty": -2.77}, "clean_slab_on_the_mesh": {"highest_filled": -4.13, "lowest_empty": -1.39}, "with_the_adsorbate_on_the_mesh": {"highest_filled": -5.98, "lowest_empty": -3.26, "shares_of_those_on_the_adsorbate": [0.0, 0.0]}}, "HSE06": {"clean_slab_over_the_whole_zone": {"highest_filled": -4.76, "lowest_empty": -1.23}, "free_adsorbate": {"highest_filled": -9.29, "lowest_empty": -2.47}, "with_the_adsorbate_on_the_mesh": {"highest_filled": -6.66, "lowest_empty": -2.78, "shares_of_those_on_the_adsorbate": [0.0, 0.0]}}}, "runs_below": "They are those on the slab with its adsorbate, and any that ran out of memory. The references' had like inputs, and are left out with their warnings. The first steps were stopped after six on purpose, which the DFT code can call a failure.", "run_times": ["relaxations with a learned potential, and not DFT (101 atoms): 21 s on one shared H100.", "search for poses with the learned potential PET-MAD-S 1.6.0 and D3 (101 atoms): 1,041 s on 16 vCPUs (AMD EPYC).", "r²SCAN+rVV10 first steps from several poses in the DFT code (101 atoms): 841 s on 8 vCPUs (AMD EPYC).", "r²SCAN+rVV10 forces at displaced structures, for vibrations, in the DFT code (101 atoms): 4,639 s on 8 vCPUs (AMD EPYC).", "r²SCAN+rVV10 single point (101 atoms): 473 s on 16 vCPUs (AMD EPYC).", "rev-vdW-DF2 and RPBE single points (101 atoms): 153 s on 8 vCPUs (AMD EPYC).", "HSE06 single point (101 atoms): 25 s on one H200.", "ωB97M-V single point (101 atoms): 63 s on one H200."]}